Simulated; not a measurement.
{"formula": "K5AsS4Cl2", "space_group": "Amm2", "property": "band gap", "method": {"name": "HSE06, without phonons or spin–orbit coupling, but for the values that name the coupling", "program": "dft", "known_error": "In our tests on 150 semiconductors to which it gave 1 to 4 eV, HSE06 missed the measured gap by 0.3 eV on average, and was up to about 1 eV too narrow in ionic ones."}, "notes": ["Coordinates of k are in the reciprocal axes of the conventional cell."], "structure": {"cell": {"a": 9.391, "b": 10.466, "c": 7.457}, "sites": [["K", "2a", 0, 0, 0], ["K", "8f", 0.2585, 0.1947, 0.4895], ["As", "2b", 0.5, 0, 0.965], ["S", "4c", 0.3109, 0, 0.1346], ["S", "4e", 0.5, 0.1658, 0.791], ["Cl", "4d", 0, 0.2318, 0.742]], "relaxed_in": "r²SCAN+rVV10", "starting_structure": "a calculated one from the Alexandria database"}, "values": {"band_gap_eV": 3.31, "gap_type": "direct", "valence_top_at": "zone-boundary point k = (0, 1, 0)", "conduction_bottom_at": "zone-boundary point k = (0, 1, 0)", "least_direct_gap_eV": 3.31, "band_gap_with_spin_orbit_eV": 3.31}, "ground_state": {"method": "r²SCAN+rVV10", "program": "dft", "energy_above_hull_meV_per_atom": 60, "band_gap_eV": 2.46, "magnetic_order": "none"}, "notes_on_the_results": {"notes": ["The valence bands are as high at the zone-boundary point k = (0.5, 1, 0), to within 0.01 eV.", "Spin–orbit coupling doesn't change the gap in r²SCAN on this structure, and so is taken not to change HSE06's."]}, "run_times": {"this_property": ["HSE06 single point (12 atoms, 32 k-points): 16 s on 16 vCPUs (Intel Xeon).", "r²SCAN single point, 2 runs (12 atoms): 8 s (32 k-points) and 14 s (100 k-points) on 4 vCPUs (Intel Xeon).", "r²SCAN single point with band energies (12 atoms, 32 k-points, bands at 55 k-points): 15 s on 16 vCPUs (Intel Xeon).", "r²SCAN single point with band energies (12 atoms, 32 k-points, bands at 15 k-points): 25 s on 4 vCPUs (Intel Xeon).", "r²SCAN+SOC single point with band energies (12 atoms, 32 k-points, with a search for the band edges over many further k-points): 24 s on 16 vCPUs (AMD EPYC).", "Together these used 18 vCPU-minutes.", "Of these, the runs added for a study of the band edges with spin–orbit coupling (methods run: r²SCAN, r²SCAN+SOC) used 14 vCPU-minutes.", "A calculation may also rest on runs that weren't added for it."]}}